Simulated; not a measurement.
{"material": "TaAl₃ on AlGaSb₂(001)", "family": "metallic compounds on III–V and II–VI semiconductors", "design": {"semiconductor": "AlGaSb2", "face": "(001)", "contact": "TaAl3"}, "name": "TaAl₃ on AlGaSb₂(001)", "semiconductor": "AlGaSb2", "semiconductor_face": "(001)", "contact": "TaAl3", "contact_structure": "relaxed from COD 4312726", "contact_space_group": "I4/mmm", "spin": "none, so any magnetic order is left out", "terminating_element": null, "segregated_element": null, "method": "Periodic cells of alternating semiconductor and contact, each with two interfaces and its own orientation of the contact, which takes the strain. The learned potential PET-MAD chose each cell's endings and arrangement. Our DFT code then relaxed all but the semiconductor's middle in r²SCAN (PAW, 480 eV). A barrier joins r²SCAN's Fermi level to the bulk's HSE06 band edges through the electrostatic potential in that middle, with spin–orbit coupling in the valence edge. It and the interface energy are means of the cell's two interfaces. The interface energy is against the bulk semiconductor and the strained contact, whose strain energy is the learned potential's, at the chemical potentials given, which are in the middle of any range that is left free, and against the pure element for any added atoms. That with no reservoir has each cell at the potentials that favour it least, of those that the two crystals allow with the difference between the two mixed elements held as given. A relaxation has settled once its forces are under 0.12 eV/Å and the next step promises under 0.03 eV, or once they are under 0.35 eV/Å and two steps have gained under 0.03 eV.", "check_against_measurements": {"summary": "This method failed its comparison with measurements on such contacts. Against 47 published barriers of cleanly laid contacts on III–V crystals, nearly all pure metals and two on an antimony-covered face, it was 0.30 eV off (root mean square), and 0.19 eV too low on average. The difference between two contacts on one crystal was 0.22 eV off, which is worse than the 0.17 eV of predicting none, though the difference between two semiconductors under one metal did beat that. These compounds, the ordered alloys and interface energies are unchecked. So these values are this method's, and aren't known to be a real contact's.", "properties": {}}, "notes": ["with one cell, the barrier is that of the arrangement found, and another search could give a different one", "every interface is clean and at 0 K; the search lets the outer 3 to 4 Å of each crystal mix, which for a reactive metal can take up most or all of the contact, as that may be only 11 Å thick", "the search is short and can miss the lowest arrangement, and the barriers have no image lowering or band bending", "the k-mesh is shifted to leave out the zone's centre, so states at a band's very edge aren't sampled; a negative barrier means that the Fermi level lies in the band, and its size is rough", "VASP supplied the band edges' small steps from the k-mesh to the true extrema, and the spin–orbit shift", "the two mixed elements' chemical potentials differ as the energies of formation of AlSb and GaSb do, or as nearly as the contact allows", "AlGaSb₂ is an ordered crystal, which stands for the alloy with equal parts", "a parent compound's calculated gap is 0.2 to 0.4 eV too narrow, so this crystal's is probably narrower than the real alloy's"], "caution": "Some of these results are doubtful; see the notes after them.", "electron_barrier_eV": 0.43, "hole_barrier_eV": 0.42, "hse06_band_gap_eV": 0.85, "interface_energy_J_per_m2": 1.38, "interface_energy_with_no_reservoir_J_per_m2": 1.51, "values_are": "means over the cells", "cells_without_a_result": 0, "barrier_standard_error_eV": 0.14, "barrier_standard_error_is": "from the 0.14 eV by which such a contact's cells usually scatter", "chemical_potentials_against_the_elements_eV": {"Al": -0.28, "Ga": -0.21, "Sb": -0.25, "Ta": -0.63}, "cells": [{"contact_face": "(001)", "contact_strains_percent": [1.6, 1.6], "area_angstrom2": 76.0, "formula": "Al70Ga17Sb36Ta15", "electron_barrier_eV": 0.43, "hole_barrier_eV": 0.42, "interface_energy_J_per_m2": 1.38, "rough_electron_barriers_at_the_semiconductors_upper_and_lower_faces_from_the_field_in_its_middle_eV": [0.5, 0.36], "k_mesh": [4, 4, 1], "largest_force_eV_per_angstrom": 0.102, "relaxation_settled": true, "thickest_mixed_layer_angstrom": 0.0, "contact_atoms": 69, "contact_atoms_over_3.6_angstrom_from_the_semiconductors": 46, "structure_from_the_learned_potential": {"lattice_angstrom": [[8.716, 0.0, 0.0], [0.0, 8.716, 0.0], [1.366, 3.41, 41.704]], "species": ["Al", "Al", "Ta", "Al", "Al", "Al", "Ta", "Ta", "Ta", "Ta", "Al", "Al", "Ga", "Al", "Al", "Al", "Al", "Al", "Al", "Al", "Sb", "Sb", "Sb", "Sb", "Al", "Al", "Al", "Al", "Sb", "Sb", "Sb", "Sb", "Ga", "Ga", "Ga", "Ga", "Sb", "Sb", "Sb", "Sb", "Al", "Al", "Al", "Al", "Sb", "Sb", "Sb", "Sb", "Ga", "Ga", "Ga", "Ga", "Sb", "Sb", "Sb", "Sb", "Al", "Al", "Al", "Al", "Sb", "Sb", "Sb", "Sb", "Ga", "Ga", "Ga", "Ga", "Sb", "Sb", "Sb", "Sb", "Al", "Al", "Al", "Al", "Sb", "Sb", "Sb", "Sb", "Ga", "Ga", "Ga", "Ga", "Sb", "Sb", "Sb", "Sb", "Al", "Al", "Al", "Al", "Al", "Al", "Al", "Al", "Al", "Al", "Ta", "Ta", "Ta", "Ta", "Ta", "Al", "Al", "Al", "Al", "Al", "Al", "Al", "Al", "Al", "Al", "Al", "Al", "Al", "Al", "Al", "Ta", "Ta", "Ta", "Ta", "Ta", "Al", "Al", "Al", "Al", "Al", "Al", "Al", "Al", "Al", "Al", "Al", "Al", "Al", "Al", "Al"], "cartesian_positions_angstrom": [[0.104, 2.397, -16.672], [7.074, 5.835, -16.598], [7.99, 8.485, -16.577], [1.862, 7.639, -16.563], [5.384, 0.617, -16.556], [3.562, 4.125, -16.545], [0.964, 5.032, -16.51], [2.768, 1.504, -16.491], [6.172, 3.238, -16.488], [4.459, 6.733, -16.407], [0.931, 0.712, -14.632], [1.724, 3.214, -14.581], [6.369, 7.522, -14.577], [7.972, 4.08, -14.556], [7.171, 1.51, -14.54], [2.646, 5.851, -14.514], [0.074, 6.771, -14.492], [4.453, 2.385, -14.489], [5.325, 4.969, -14.434], [3.668, 8.496, -14.407], [5.841, 0.367, -12.407], [1.84, 8.277, -12.392], [2.972, 4.028, -12.369], [6.836, 4.697, -12.217], [2.181, 1.89, -10.824], [6.572, 6.882, -10.764], [6.457, 2.447, -10.754], [2.204, 6.205, -10.735], [8.697, 2.167, -9.308], [4.389, 6.553, -9.24], [0.018, 6.547, -9.208], [4.31, 2.169, -9.193], [0.016, 0.022, -7.69], [-0.012, 4.336, -7.701], [4.359, -0.005, -7.669], [4.352, 4.371, -7.681], [6.537, 8.716, -6.152], [6.537, 4.358, -6.152], [2.179, 0.0, -6.152], [2.179, 4.358, -6.152], [6.537, 6.537, -4.608], [6.537, 2.179, -4.608], [2.179, 6.537, -4.608], [2.179, 2.179, -4.608], [8.716, 6.537, -3.064], [0.0, 2.179, -3.064], [4.358, 6.537, -3.064], [4.358, 2.179, -3.064], [0.0, 0.0, -1.532], [0.0, 4.358, -1.532], [4.358, 0.0, -1.532], [4.358, 4.358, -1.532], [6.537, 8.716, 0.0], [6.537, 4.358, 0.0], [2.179, 0.0, 0.0], [2.179, 4.358, 0.0], [6.537, 6.537, 1.544], [6.537, 2.179, 1.544], [2.179, 6.537, 1.544], [2.179, 2.179, 1.544], [8.716, 6.537, 3.088], [0.0, 2.179, 3.088], [4.358, 6.537, 3.088], [4.358, 2.179, 3.088], [0.0, 0.0, 4.62], [0.0, 4.358, 4.62], [4.358, 0.0, 4.62], [4.358, 4.358, 4.62], [6.537, 8.716, 6.152], [6.537, 4.358, 6.152], [2.179, 0.0, 6.152], [2.179, 4.358, 6.152], [6.513, 6.552, 7.677], [6.546, 2.168, 7.742], [2.109, 6.496, 7.668], [2.264, 2.215, 7.683], [4.31, 6.427, 9.156], [0.087, 2.225, 9.219], [8.658, 6.566, 9.261], [4.373, 2.125, 9.358], [0.973, 0.019, 10.448], [3.496, 8.57, 10.491], [0.017, 4.383, 10.82], [4.239, 4.352, 10.888], [2.072, 5.061, 12.417], [6.553, 4.12, 12.645], [4.834, 7.813, 12.8], [8.63, 0.498, 12.858], [5.828, 5.831, 14.672], [7.586, 2.338, 14.67], [3.194, 6.663, 14.676], [6.702, 8.453, 14.712], [8.494, 4.929, 14.709], [0.633, 7.492, 14.75], [2.398, 3.914, 14.751], [4.936, 3.149, 14.764], [4.051, 0.675, 14.766], [1.549, 1.41, 14.777], [7.566, 6.668, 16.682], [4.108, 4.95, 16.693], [0.594, 3.179, 16.7], [5.882, 1.459, 16.724], [2.354, 8.382, 16.76], [6.703, 4.068, 16.773], [8.484, 0.555, 16.783], [4.957, 7.576, 16.783], [1.489, 5.766, 16.795], [3.234, 2.308, 16.862], [4.979, 3.187, 18.871], [1.479, 1.429, 18.872], [6.716, 8.413, 18.86], [3.226, 6.665, 18.87], [8.451, 4.924, 18.861], [2.354, 4.057, 18.868], [7.584, 2.312, 18.866], [4.105, 0.564, 18.879], [0.609, 7.533, 18.87], [5.841, 5.802, 18.857], [4.97, 7.542, 20.969], [1.482, 5.796, 20.96], [6.711, 4.05, 20.961], [3.232, 2.311, 20.958], [8.449, 0.563, 20.965], [4.101, 4.927, 20.962], [0.611, 3.179, 20.954], [5.842, 1.437, 20.974], [2.353, 8.412, 20.965], [7.579, 6.665, 20.959], [5.838, 5.789, 23.056], [2.368, 4.046, 23.036], [7.585, 2.301, 23.055], [4.093, 0.567, 23.064], [0.594, 7.544, 23.042], [3.235, 6.675, 23.052], [8.447, 4.915, 23.04], [4.979, 3.177, 23.067], [1.488, 1.443, 23.035], [6.694, 8.4, 23.07]]}, "structure_relaxed_in_r2scan": {"lattice_angstrom": [[8.716, 0.0, 0.0], [0.0, 8.716, 0.0], [1.365, 3.518, 41.839]], "species": ["Al", "Al", "Ta", "Al", "Al", "Al", "Ta", "Ta", "Ta", "Ta", "Al", "Al", "Ga", "Al", "Al", "Al", "Al", "Al", "Al", "Al", "Sb", "Sb", "Sb", "Sb", "Al", "Al", "Al", "Al", "Sb", "Sb", "Sb", "Sb", "Ga", "Ga", "Ga", "Ga", "Sb", "Sb", "Sb", "Sb", "Al", "Al", "Al", "Al", "Sb", "Sb", "Sb", "Sb", "Ga", "Ga", "Ga", "Ga", "Sb", "Sb", "Sb", "Sb", "Al", "Al", "Al", "Al", "Sb", "Sb", "Sb", "Sb", "Ga", "Ga", "Ga", "Ga", "Sb", "Sb", "Sb", "Sb", "Al", "Al", "Al", "Al", "Sb", "Sb", "Sb", "Sb", "Ga", "Ga", "Ga", "Ga", "Sb", "Sb", "Sb", "Sb", "Al", "Al", "Al", "Al", "Al", "Al", "Al", "Al", "Al", "Al", "Ta", "Ta", "Ta", "Ta", "Ta", "Al", "Al", "Al", "Al", "Al", "Al", "Al", "Al", "Al", "Al", "Al", "Al", "Al", "Al", "Al", "Ta", "Ta", "Ta", "Ta", "Ta", "Al", "Al", "Al", "Al", "Al", "Al", "Al", "Al", "Al", "Al", "Al", "Al", "Al", "Al", "Al"], "cartesian_positions_angstrom": [[0.095, 2.293, -16.711], [7.068, 5.752, -16.639], [7.959, 8.389, -16.653], [1.841, 7.534, -16.603], [5.349, 0.533, -16.606], [3.564, 4.037, -16.575], [0.961, 4.916, -16.63], [2.752, 1.411, -16.572], [6.163, 3.152, -16.592], [4.445, 6.644, -16.488], [0.919, 0.599, -14.634], [1.769, 3.146, -14.604], [6.346, 7.426, -14.608], [7.98, 3.984, -14.622], [7.139, 1.418, -14.612], [2.594, 5.803, -14.563], [0.082, 6.659, -14.572], [4.46, 2.293, -14.598], [5.287, 4.878, -14.454], [3.645, 8.411, -14.404], [5.902, 0.292, -12.384], [1.899, 8.505, -12.29], [2.9, 4.207, -12.31], [6.884, 4.658, -12.273], [2.231, 2.031, -10.779], [6.582, 6.85, -10.778], [6.479, 2.437, -10.787], [2.122, 6.321, -10.754], [8.71, 2.208, -9.295], [4.361, 6.568, -9.265], [-0.011, 6.575, -9.175], [4.36, 2.203, -9.171], [0.012, 0.052, -7.685], [-0.012, 4.361, -7.691], [4.364, -0.006, -7.681], [4.355, 4.41, -7.684], [6.537, 8.716, -6.152], [6.537, 4.358, -6.152], [2.179, 0.0, -6.152], [2.179, 4.358, -6.152], [6.537, 6.537, -4.608], [6.537, 2.179, -4.608], [2.179, 6.537, -4.608], [2.179, 2.179, -4.608], [8.716, 6.537, -3.064], [0.0, 2.179, -3.064], [4.358, 6.537, -3.064], [4.358, 2.179, -3.064], [0.0, 0.0, -1.532], [0.0, 4.358, -1.532], [4.358, 0.0, -1.532], [4.358, 4.358, -1.532], [6.537, 8.716, 0.0], [6.537, 4.358, 0.0], [2.179, 0.0, 0.0], [2.179, 4.358, 0.0], [6.537, 6.537, 1.544], [6.537, 2.179, 1.544], [2.179, 6.537, 1.544], [2.179, 2.179, 1.544], [8.716, 6.537, 3.088], [0.0, 2.179, 3.088], [4.358, 6.537, 3.088], [4.358, 2.179, 3.088], [0.0, 0.0, 4.62], [0.0, 4.358, 4.62], [4.358, 0.0, 4.62], [4.358, 4.358, 4.62], [6.537, 8.716, 6.152], [6.537, 4.358, 6.152], [2.179, 0.0, 6.152], [2.179, 4.358, 6.152], [6.538, 6.558, 7.689], [6.575, 2.162, 7.736], [2.123, 6.495, 7.686], [2.263, 2.211, 7.689], [4.337, 6.411, 9.165], [0.097, 2.228, 9.237], [8.677, 6.531, 9.292], [4.399, 2.105, 9.322], [0.995, 0.005, 10.421], [3.503, 8.565, 10.471], [0.049, 4.359, 10.896], [4.294, 4.3, 10.856], [2.199, 5.067, 12.346], [6.547, 4.128, 12.653], [4.88, 7.824, 12.801], [8.623, 0.526, 12.859], [5.808, 5.833, 14.698], [7.583, 2.372, 14.694], [3.168, 6.677, 14.66], [6.7, 8.469, 14.73], [8.464, 4.966, 14.739], [0.602, 7.468, 14.755], [2.351, 3.966, 14.735], [4.926, 3.173, 14.758], [4.042, 0.676, 14.778], [1.53, 1.424, 14.791], [7.533, 6.688, 16.759], [4.077, 4.954, 16.725], [0.584, 3.187, 16.75], [5.856, 1.473, 16.758], [2.337, 8.4, 16.792], [6.694, 4.088, 16.78], [8.456, 0.57, 16.806], [4.937, 7.575, 16.796], [1.457, 5.79, 16.778], [3.212, 2.32, 16.874], [4.964, 3.204, 18.902], [1.459, 1.44, 18.903], [6.696, 8.426, 18.89], [3.201, 6.68, 18.894], [8.427, 4.937, 18.896], [2.33, 4.074, 18.896], [7.568, 2.323, 18.895], [4.085, 0.57, 18.908], [0.587, 7.545, 18.901], [5.818, 5.815, 18.889], [4.949, 7.555, 21.01], [1.463, 5.806, 20.991], [6.692, 4.06, 21.004], [3.215, 2.326, 20.997], [8.429, 0.574, 21.003], [4.081, 4.942, 21.006], [0.593, 3.189, 21.002], [5.822, 1.448, 21.014], [2.332, 8.424, 21.008], [7.561, 6.675, 21.007], [5.822, 5.805, 23.109], [2.352, 4.058, 23.104], [7.565, 2.314, 23.114], [4.079, 0.582, 23.118], [0.578, 7.553, 23.105], [3.217, 6.684, 23.107], [8.432, 4.928, 23.1], [4.959, 3.189, 23.132], [1.468, 1.454, 23.094], [6.677, 8.417, 23.129]]}}], "notes_on_the_results": {"notes": ["the search could add or remove atoms at the chemical potentials given, as if from a reservoir, and the interface energy includes what that gained; had the two crystals been their only source, with pure elements left over or the alloy's proportions shifted, the same cells would give 1.51 J/m², or less if those elements reacted in turn", "along (001) this ordered alloy is a stack of pure planes, and the search tried only three of each face's four endings, so which parent compound's layer meets the contact, and a surplus of up to a plane, may come from that limit or from only a slight preference"]}, "run_times": ["structure search with the learned potential PET-MAD (138 atoms): 625 s on 16 vCPUs (AMD EPYC).", "r²SCAN relaxation in our DFT code (138 atoms): 146 s on 16 vCPUs (AMD EPYC).", "r²SCAN single point in our DFT code (138 atoms): 809 s on 16 vCPUs (AMD EPYC)."]}